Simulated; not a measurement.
{"formula": "Ba2CeNpS6", "space_group": "P2_1/c", "property": "orbital make-up of the electronic states", "method": {"name": "r²SCAN+rVV10, with Löwdin's projections of the states", "program": "our DFT code", "known_error": "In our tests on 61 crystals, our DFT code and VASP agreed within 0.05 eV on a centre and 1 point on a share nine times in ten, but another choice of orbitals often changes a share by 10 to 60% of itself, and typically moves a centre by 0.1 eV, or by 0.3 for an early metal's d and 0.7 for a metal's p."}, "notes": ["Our DFT code projects the states on free atoms' orbitals, made orthogonal by Löwdin's method, and our own script averages over energy, so counts and shares are approximate.", "A shell's centre is the mean energy of the middle 80% of its filled states, over all its element's atoms, and its marks are the means around their 10% and 90% points. Its count includes its share of the bonds, so a formally empty shell has one too.", "Energies are from the valence-band top, and states are counted down to −12 eV, or −17 for Ba 5p, Ce 5d, Np 6d and S 3p. A shell may have gaps between its marks, so its centre is a mean and needn't be a level. Weight in a distant band can pull a mark far out, and the centre too.", "In reality the 5f states of Np are much changed by spin–orbit coupling and by correlation, which are left out, so their figures are only a rough guide.", "The shares of the highest filled and the lowest empty state are means over any states that are degenerate with them. Those within 0.3 eV can differ, since a flatter band nearby can outweigh that state.", "The rest of the states lies in shells that aren't named, such as most elements' outer s, or in no orbital, as between the atoms. Most metals' empty p shells aren't projected on, so their neighbours' counts and shares take in part of that weight.", "The empty d shell of Ba is projected on for the shares, and not for the counts.", "The d shells of Ba, Ce and Np are wide enough to take in part of the neighbours' states, so their weight in the filled states can be too high.", "These states are calculated without spin–orbit coupling, which would split Ba 5p and Ce 4f.", "The remaining notes are on the crystal's structure and ground state.", "r²SCAN leaves the 4f electron of trivalent Ce at the Fermi level, which can make an insulator a metal. A partly filled 4f shell has several states in r²SCAN, and a calculation can end in one that is up to 0.1 eV per atom above the lowest.", "A partly filled 5f shell has several states in r²SCAN, and a calculation can end in one that is up to 0.1 eV per atom above the lowest, with another gap and another ranking of the magnetic orders.", "The ground state's moments on neptunium are the spins alone, without the orbital moments that spin–orbit coupling brings. The real moments on neptunium, and their order, may be quite different, or they may vanish.", "r²SCAN puts the filled 5f levels of neptunium too high and the empty ones too low, so the real gap may be much wider than r²SCAN's.", "With spin–orbit coupling a gap in r²SCAN+rVV10 is usually too narrow, so it needn't be nearer the real one than the gap without.", "r²SCAN+rVV10 can choose the wrong magnetic order, or give one to a crystal that really has none."], "caution": "The crystal's structure or ground state is in some doubt; see the notes after the results.", "structure": {"cell": {"a": 7.21, "b": 7.482, "c": 12.627, "beta": 124.82}, "sites": [["Ba", "4e", 0.2669, 0.0618, 0.75], ["Ce", "2a", 0, 0, 0], ["Np", "2d", 0.5, 0, 0.5], ["S", "4e", 0.1632, 0.0214, 0.2515], ["S", "4e", 0.2483, 0.7003, 0.0465], ["S", "4e", 0.3481, 0.2035, 0.0464]], "relaxed_in": "r²SCAN+rVV10", "starting_structure": "a calculated one from the Alexandria database"}, "values": {"filled_shells": {"Ba 5p": {"electrons_per_atom": 6.0, "centre_eV": -12.31, "lower_mark_eV": -12.8, "upper_mark_eV": -11.2}, "Ce 5d": {"electrons_per_atom": 2.2, "centre_eV": null, "lower_mark_eV": null, "upper_mark_eV": -1.6}, "Ce 4f": {"electrons_per_atom": 1.0, "centre_eV": -1.27, "lower_mark_eV": -2.2, "upper_mark_eV": -0.5}, "Np 6d": {"electrons_per_atom": 2.4, "centre_eV": null, "lower_mark_eV": null, "upper_mark_eV": -1.8}, "Np 5f": {"electrons_per_atom": 3.9, "centre_eV": -0.75, "lower_mark_eV": -1.9, "upper_mark_eV": -0.2}, "S 3p": {"electrons_per_atom": 4.8, "centre_eV": -1.92, "lower_mark_eV": -3.1, "upper_mark_eV": -0.9}}, "shares_within_0.3_eV_of_the_valence_band_top_percent": {"Np 5f": 70, "S 3p": 22, "Ce 4f": 4, "Ba 5d": 2, "Ce 5d": 1, "the rest": 1}, "shares_within_0.3_eV_of_the_conduction_band_bottom_percent": {"Ce 4f": 92, "Np 5f": 4, "S 3p": 2, "Ba 5d": 1, "Np 6d": 1, "the rest": 1}, "shares_of_the_highest_filled_state_percent": {"Np 5f": 59, "S 3p": 37, "Ba 5d": 2, "the rest": 1}, "shares_of_the_lowest_empty_state_percent": {"Ce 4f": 99}, "other_spins_edge_below_the_valence_band_top_eV": 0.62, "other_spins_edge_above_the_conduction_band_bottom_eV": 0.03, "top_and_bottom_have_opposite_spins": false}, "ground_state": {"method": "r²SCAN+rVV10", "program": "our DFT code", "energy_above_hull_meV_per_atom": 8, "magnetic_order": "ferromagnetic", "kind_of_order_is_decided_in_this_method": false}, "notes_on_the_results": {"notes": ["Part of Ce 5d lies far down, among the s bands, which pull its lower mark down to −11.7 eV, and can pull its centre too, which comes out at −3.80 eV, so neither is given as a value.", "Part of Np 6d lies far down, among the s bands, which pull its lower mark down to −11.8 eV, and can pull its centre too, which comes out at −4.24 eV, so neither is given as a value.", "The highest energy at which Ba 5p holds most of the states is −12.14 eV, with no empty range between that and the next filled states.", "The remaining notes are on the crystal's structure and ground state.", "The magnetic order is undecided, since the lowest states are too close to rank with confidence. The spins lie 7.2 Å or more apart and hardly couple, so they would be paramagnetic at all but the lowest temperatures.", "The gap depends on the order: in r²SCAN+rVV10 and on the same k-points, another state, with opposed spins and no net moment, has a gap that is 0.09 eV wider.", "Its Ce comes out tetravalent, with no moment, which is doubtful in a compound without N, O, F or Cl: in our tests Ce was trivalent in all 30 such compounds that had a gap and a measured structure, though most of their formulas ask for that. So the real crystal, if it exists, may have moments on Ce, and then a narrower gap or none, whatever the method's usual error."]}, "run_times": {"this_property": ["Our DFT code, r²SCAN+rVV10 single point with density of states, 2 runs (20 atoms, 48 k-points, 384-point k-mesh for the density of states, spin-polarised): 12 to 15 min each on 16 vCPUs (Intel Xeon).", "Of these, the runs added for the analysis of the shells (methods run: r²SCAN+rVV10) used 3.2 vCPU-hours.", "Of these, the runs added for the analysis of the band edges (methods run: r²SCAN+rVV10) used 4.1 vCPU-hours.", "A calculation may also rest on runs that weren't added for it."]}}